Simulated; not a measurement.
{"formula": "AgC3O2N4H3", "space_group": "P-1", "property": "refractive index and optical absorption", "method": {"name": "r²SCAN+rVV10 by independent particles, moved to HSE06's gap, without excitons, local fields, phonons or spin–orbit coupling", "program": "dft", "known_error": "In our tests on 54 crystals with direct gaps over 1.2 eV, it missed the refractive index measured below the gap by 3% on average, while Abbe numbers were about a quarter too high, and absorption near the edge was often only half the measured."}, "notes": ["Local fields would lower the index and the absorption most for light polarised perpendicular to its layers. In our tests on four layered semiconductors, that index less the one within the layers was 0.2 to 0.6 too high, so a large birefringence may be half the real one, and a small one many times too small or of the wrong sign.", "Coordinates of k are in the reciprocal axes of the conventional cell.", "The remaining notes are on the crystal's structure and ground state.", "r²SCAN+rVV10 puts Cu's and Ag's filled d levels too high, so such a compound's gap is typically 0.6 to 1.1 eV too narrow, and can close."], "structure": {"cell": {"a": 4.994, "b": 7.522, "c": 8.178, "alpha": 110.29, "beta": 100.75, "gamma": 105.26}, "sites": [["Ag", "2i", 0.1118, 0.3371, 0.4572], ["C", "2i", 0.2789, 0.7467, 0.2771], ["C", "2i", 0.3337, 0.6672, 0.8555], ["C", "2i", 0.4525, 0.2267, 0.9501], ["O", "2i", 0.1105, 0.7125, 0.8286], ["O", "2i", 0.4091, 0.5454, 0.7408], ["N", "2i", 0.1611, 0.8622, 0.3782], ["N", "2i", 0.2213, 1.031, 0.3455], ["N", "2i", 0.3675, 1.0204, 0.2302], ["N", "2i", 0.408, 0.8433, 0.1869], ["H", "2i", 0.2782, 0.5991, 0.2662], ["H", "2i", 0.284, 0.0951, 0.9428], ["H", "2i", 0.351, 0.3264, 0.9171]], "relaxed_in": "r²SCAN+rVV10", "starting_structure": "a measured one from the Crystallography Open Database"}, "values": {"refractive_index_at_long_wavelengths": 1.77, "electronic_permittivity": 3.14, "refractive_index_at_589_nm": 1.8, "refractive_index_at_589_nm_by_polarisation": {"at 45° from a": 1.67, "at 35° from b": 1.79, "another way at 45° from a": 1.93}, "birefringence_at_long_wavelengths": 0.249, "birefringence_at_589_nm": 0.263, "abbe_number": 39, "onset_of_direct_absorption_at_1_per_μm_eV": 4.86, "onset_above_band_gap_eV": 0.16, "onset_of_direct_absorption_at_10_per_μm_eV": 5.34, "direct_absorption_at_589_nm_per_μm": 0, "efficiency_of_an_ideal_solar_cell_0.5_μm_thick_by_direct_absorption_percent": 0.0}, "ground_state": {"method": "r²SCAN+rVV10", "program": "dft", "energy_above_hull_meV_per_atom": 324, "magnetic_order": "none"}, "notes_on_the_results": {"notes": ["Every transition is moved up by 1.41 eV, which makes the least direct gap 4.77 eV, as in HSE06. The band gap in HSE06 is 4.69 eV, and without phonons nothing is absorbed between the two.", "The transition across r²SCAN+rVV10's least direct gap, at the zone-boundary point k = (0.5, 0, 0), is weak: its Kane energy 2|p|²/m is 0.03 eV, as a mean over polarisations. The first transition at that point whose mean Kane energy is 1 eV or more lies 2.39 eV higher.", "Some polarisation reaches 1 per μm at 4.79 eV, and at 5.32 eV all of them do, a spread of 0.54 eV. The first polarisation lies at 33° from c and the last at 30° from a, 75° apart. In between, the strongest absorption falls back to 2.0 per μm, at 5.20 eV.", "Up to 12 eV, the mean ε₂, smoothed, has peaks of 1.3 at 5.5 eV, 3.3 at 7.4 eV, 4.2 at 8.6 eV and 2.1 at 11.2 eV.", "The onsets share the error of HSE06's gap. In our tests on crystals other than halides to which it gave 4 to 6 eV, HSE06 missed 14 measured band gaps by 0.4 eV on average, nearly always too narrow, and 28 edges of absorption by as much, either way."]}, "run_times": {"this_property": ["HSE06 single point with band energies (26 atoms, 36 k-points, bands at 8 k-points): 33 s on 16 vCPUs (AMD EPYC).", "r²SCAN+rVV10 single point with independent-particle optics, 2 runs (26 atoms, 80 k-points): 18 s (1 k-point for the optics, 38 empty bands) and 2.9 min (64 empty bands) on 16 vCPUs (AMD EPYC).", "Together these used 61 vCPU-minutes."]}}